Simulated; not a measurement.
{"formula": "Cu2Au3Zn3", "space_group": "P-62m", "property": "electric field gradients and quadrupole couplings", "method": {"name": "r²SCAN", "program": "dft", "known_error": "These runs use's own PAW data, which differ from the ground state's."}, "notes": ["The gradients are for atoms at rest. Vzz is the tensor's principal value of largest size. A coupling is the size of eQVzz/h, for the isotope's tabulated quadrupole moment Q (Stone, IAEA, INDC(NDS)-0833, 2021).", "Spin–orbit coupling is left out, which can move the gradients at and beside Au. In our tests it moved some heavy elements' by next to nothing, and Bi's in Bi₂Se₃ by over half."], "caution": "Some of these results are doubtful; see the notes after them.", "values": {"sites": {"Cu": {"Vzz_1e21_V_per_m2": -0.83, "asymmetry": 0.0, "isotope": "63Cu", "quadrupole_coupling_size_MHz": 4.44, "highest_NQR_line_MHz": 2.22}, "Au": {"Vzz_1e21_V_per_m2": 18.7, "asymmetry": 0.58, "Vzz_axis": "at right angles to c", "isotope": "197Au", "quadrupole_coupling_size_MHz": 247, "highest_NQR_line_MHz": 130}, "Zn": {"Vzz_1e21_V_per_m2": -5.47, "asymmetry": 0.55, "isotope": "67Zn", "quadrupole_coupling_size_MHz": 16.1, "highest_NQR_line_MHz": 4.59}}}, "structure": {"cell": {"a": 7.035, "c": 2.852}, "sites": [["Cu", "2c", "1/3", "2/3", 0], ["Au", "3g", 0.3483, 0, 0.5], ["Zn", "3f", 0.7149, 0, 0]], "relaxed_in": "r²SCAN", "starting_structure": "a calculated one from the Alexandria database"}, "ground_state": {"method": "r²SCAN", "program": "dft", "energy_above_hull_meV_per_atom": 38, "magnetic_order": "none"}, "notes_on_the_results": {"notes": ["By Löwdin's projections in the DFT code, Au's d orbitals hold 9.77 electrons, and dxy + dx²−y² − (dxz + dyz)/2 − dz² is −0.03, with z along the axis of Vzz. These counts move charge from anions to cations, so they compare only between sites with like neighbours, and to about 0.03 electron. A positive imbalance makes Vzz more positive, but uneven p orbitals, which aren't counted, often outweigh it.", "The gradient at Au is less sure than the known error says. Those of linear gold(I) were 11 to 38% too small, and those of square-planar gold(III) up to 1.9 mm/s off, most of all where the measured one is near zero.", "At Cu and Zn, a coarser mesh of k-points may change the gradient by up to a quarter, or by 0.04 × 10²¹ V/m² where it is small."]}, "run_times": {"this_property": ["r²SCAN single point with electric field gradients (8 atoms, 4,176 k-points): 69 s on 4 vCPUs (Intel Xeon).", "r²SCAN single point with electric field gradients on a coarser k-mesh as a check (8 atoms, 1,782 k-points): 40 s on 4 vCPUs (Intel Xeon).", "r²SCAN single point (8 atoms, 833 k-points): 33 s on 4 vCPUs (AMD EPYC).", "Together these used 9.5 vCPU-minutes."]}}